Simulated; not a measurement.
{"formula": "SrCa4Mg2", "space_group": "Cmmm", "property": "relaxed structure and formation energy", "method": {"name": "r²SCAN", "program": "dft", "known_error": "On alloys and other crystals with few anions or none in our tests, it missed measured formation enthalpies by 0.05 eV per atom and volumes by 1.5% on average. Its competing phases and elements may have used any of our builds. Put on one zero, their energies agreed within 0.13 meV per atom in nine of ten, but about one magnetic run in fifty ended in another state."}, "notes": ["A learned potential took the relaxation's first steps, and DFT finished it. No distortion of lower symmetry was looked for, except any that an order of spins or orbitals brings, so the crystal may be unstable against one.", "The hull is built from a list of measured and predicted phases of these elements, in the same method. Most of those were relaxed by a learned potential and then loosely by DFT, which in a few left the potential's cell as it was.", "The states at the Fermi level are averaged over about 0.1 eV.", "A label such as Ca1 counts that element's sites, in the structure's order.", "The formation energy is relative to fcc Sr (ferromagnetic in r²SCAN, unlike the real metal; the moments lower that metal by about 8 meV per Sr atom), fcc Ca and hcp Mg.", "Our list of phases has no other structure of this formula, so none was compared."], "values": {"formation_energy_eV_per_atom": 0.034, "energy_above_hull_meV_per_atom": 93, "cohesive_energy_eV_per_atom": 1.9, "band_gap_eV": 0.0, "states_at_fermi_level_per_eV_per_atom": 1.14, "unenhanced_sommerfeld_coefficient_mJ_per_K2_per_mol_of_atoms": 2.68, "density_g_per_cm3": 1.79, "volume_Å3_per_atom": 39.21, "magnetic_order": "none", "dimensions_of_bonding": 3, "is_polar": false, "nearest_neighbours_Å": {"Mg–Mg": 3.07, "Ca–Mg": 3.52, "Sr–Mg": 3.94}, "neighbours": {"Sr": "8 Mg at 3.94 Å, 4 Ca at 4.01 Å and 2 Sr at 4.01 Å", "Ca1": "2 Mg at 3.52 Å and 10 Ca at 3.75 to 4.01 Å [anticuboctahedron]", "Ca2": "2 Mg at 3.59 Å, 8 Ca (4 at 3.75, 2 at 3.98 and 2 at 4.01 Å) and 2 Sr at 4.01 Å [anticuboctahedron]", "Mg": "1 Mg at 3.07 Å, 4 Ca (2 at 3.52 and 2 at 3.59 Å) and 4 Sr at 3.94 Å"}, "lowest_mixture_of_other_formulas": [{"formula": "CaMg2", "space_group": "P6_3/mmc", "share_of_atoms": 0.429, "formation_energy_eV_per_atom": -0.131, "structure_is_from": "the Materials Project"}, {"formula": "Ca", "share_of_atoms": 0.357}, {"formula": "Sr2Ca", "space_group": "P-3m1", "share_of_atoms": 0.214, "formation_energy_eV_per_atom": -0.01, "structure_is_from": "our own calculations"}], "energy_above_that_mixture_meV_per_atom": 93}, "structure": {"cell": {"a": 6.039, "b": 22.669, "c": 4.01}, "sites": [["Sr", "2a", 0, 0, 0], ["Ca", "4i", 0, 0.3046, 0], ["Ca", "4j", 0, 0.1531, 0.5], ["Mg", "4j", 0, 0.4323, 0.5]], "relaxed_in": "r²SCAN", "before_relaxation": {"source": "a calculated one from the Alexandria database", "space_group": "Cmmm", "cell": {"a": 6.025, "b": 22.662, "c": 3.94}, "sites": [["Sr", "2a", 0, 0, 0], ["Ca", "4i", 0, 0.3036, 0], ["Ca", "4j", 0, 0.1522, 0.5], ["Mg", "4j", 0, 0.432, 0.5]]}}, "notes_on_the_results": {"notes": ["No moments survive from a start with parallel spins. The first, coarse run had moments, which died in the relaxation."]}, "run_times": {"relaxation_and_ground_state": ["The learned potential PET-MAD, first guess at the structure, which DFT may not use (7 atoms): 13 s on 4 vCPUs (AMD EPYC).", "r²SCAN single point, 3 runs (7 atoms): from 10 s (120 k-points, light settings) to 29 s (120 k-points, spin-polarised, light settings) on 4 vCPUs (AMD EPYC), summing to 63 s.", "r²SCAN relaxation, 3 runs (7 atoms, 5 steps): from 18 s (352 k-points) to 29 s (144 k-points, spin-polarised) on 16 vCPUs (AMD EPYC), summing to 69 s.", "r²SCAN single point with band energies (7 atoms, 160 k-points, bands at 166 k-points): 7 s on 16 vCPUs (AMD EPYC).", "Together these used 25 vCPU-minutes."]}}